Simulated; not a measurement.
{"formula": "Ca3CoO6", "space_group": "C2", "property": "relaxed structure and formation energy", "method": {"name": "r²SCAN+U (U = 2.3 eV on Co)", "program": "dft", "known_error": "On oxides and halides with a U in our tests, it missed measured formation enthalpies by 0.03 eV per atom and volumes by 1% on average. Its competing phases and elements may have used any of our builds. Put on one zero, their energies agreed within 0.13 meV per atom in nine of ten, but about one magnetic run in fifty ended in another state."}, "notes": ["A learned potential took the relaxation's first steps, and DFT finished it. No distortion of lower symmetry was looked for, except any that an order of spins or orbitals brings, so the crystal may be unstable against one.", "The hull is built from a list of measured and predicted phases of these elements, in the same method. Most of those were relaxed by a learned potential and then loosely by DFT, which in a few left the potential's cell as it was.", "The energies of the metals with a U, and of O₂, F₂ and Cl₂, each have a shift that is fitted to measured formation enthalpies.", "A label such as Ca1 counts that element's sites, in the structure's order.", "The formation energy is relative to fcc Ca, Co's fitted energy and O₂'s fitted energy.", "In our tests on oxides, the gap in r²SCAN with a U missed measured ones by 0.5 eV on average, and was about as often too wide as too narrow.", "r²SCAN+U can choose the wrong magnetic order, or give one to a crystal that really has none."], "caution": "Some of these results are doubtful; see the notes after them.", "values": {"formation_energy_eV_per_atom": -2.165, "energy_above_hull_meV_per_atom": 168, "band_gap_eV": 0.48, "gap_is_direct": true, "least_direct_gap_eV": 0.48, "density_g_per_cm3": 3.64, "volume_Å3_per_atom": 12.57, "magnetic_order": "ferromagnetic", "kind_of_order_is_decided_in_this_method": false, "net_moment_μB_per_formula_unit": 3.0, "dimensions_of_bonding": 3, "is_polar": true, "nearest_neighbours_Å": {"Co–O": 1.76, "Ca–O": 2.3}, "neighbours": {"Ca1, Ca4 and Ca7": "8 O at 2.38 to 2.55 Å", "Ca2, Ca3, Ca5 and Ca6": "8 O at 2.30 to 2.55 Å", "Co1 and Co2": "6 O at 1.76 to 1.98 Å [CoO₆ octahedron, uneven bonds, angles 84 to 95°]", "O1, O2, O3, O4, O5, O6, O7, O8, O10 and O11": "1 Co at 1.79 to 1.98 Å and 4 Ca at 2.30 to 2.55 Å", "O9 and O12": "1 Co at 1.76 to 1.77 Å and 4 Ca at 2.38 to 2.55 Å"}, "shortest_distances_of_other_pairs_Å": {"Ca–Co": 2.94, "Ca–Ca": 3.32}, "lowest_mixture_of_other_formulas": [{"formula": "CaO2", "space_group": "C2/c", "share_of_atoms": 0.45, "formation_energy_eV_per_atom": -2.259, "structure_is_from": "OQMD"}, {"formula": "CaCo2O4", "space_group": "Pmmn", "share_of_atoms": 0.35, "formation_energy_eV_per_atom": -1.879, "structure_is_from": "the Materials Project"}, {"formula": "CaO", "space_group": "Fm-3m", "share_of_atoms": 0.2, "formation_energy_eV_per_atom": -3.293, "structure_is_from": "the Materials Project"}], "energy_above_that_mixture_meV_per_atom": 168}, "structure": {"cell": {"a": 15.101, "b": 8.778, "c": 9.126, "beta": 123.79}, "sites": [["Ca", "2a", 0, 0, 0], ["Ca", "2b", 0, 0.4849, 0.5], ["Ca", "4c", 0.075, 0.6709, 0.2473], ["Ca", "4c", 0.0755, 0.1748, 0.7494], ["Ca", "4c", 0.1721, 0.0254, 0.4953], ["Ca", "4c", 0.1792, 0.527, 0.0037], ["Ca", "4c", 0.2469, 0.697, 0.7474], ["Co", "4c", 0.1249, 0.8441, 0.8819], ["Co", "4c", 0.1322, 0.3481, 0.3815], ["O", "4c", 0.007, 0.9178, 0.2647], ["O", "4c", 0.0155, 0.4242, 0.7782], ["O", "4c", 0.0831, 0.6613, 0.7326], ["O", "4c", 0.0862, 0.188, 0.2328], ["O", "4c", 0.0898, 0.2457, 0.5118], ["O", "4c", 0.0903, 0.7488, 0.0177], ["O", "4c", 0.1549, 0.9439, 0.7213], ["O", "4c", 0.1608, 0.0244, 0.0124], ["O", "4c", 0.1605, 0.5136, 0.5092], ["O", "4c", 0.1694, 0.4514, 0.2358], ["O", "4c", 0.2336, 0.7734, 0.485], ["O", "4c", 0.2413, 0.2813, 0.9931]], "relaxed_in": "r²SCAN+U (U = 2.3 eV on Co)", "before_relaxation": {"source": "a calculated one from the Materials Project", "space_group": "C2", "cell": {"a": 15.238, "b": 8.855, "c": 9.235, "beta": 123.72}, "sites": [["Ca", "2a", 0, 0, 0], ["Ca", "2b", 0, 0.4881, 0.5], ["Ca", "4c", 0.0743, 0.6727, 0.2482], ["Ca", "4c", 0.0753, 0.1753, 0.7497], ["Ca", "4c", 0.1729, 0.0264, 0.4984], ["Ca", "4c", 0.1777, 0.5277, 0.0014], ["Ca", "4c", 0.2484, 0.7008, 0.749], ["Co", "4c", 0.1256, 0.8469, 0.8828], ["Co", "4c", 0.1316, 0.3493, 0.3827], ["O", "4c", 0.0075, 0.9201, 0.2641], ["O", "4c", 0.0153, 0.4248, 0.7729], ["O", "4c", 0.0839, 0.6674, 0.7314], ["O", "4c", 0.0865, 0.1869, 0.2351], ["O", "4c", 0.09, 0.2464, 0.5129], ["O", "4c", 0.0895, 0.7486, 0.0162], ["O", "4c", 0.1584, 0.9483, 0.7274], ["O", "4c", 0.1603, 0.0265, 0.0133], ["O", "4c", 0.1605, 0.5163, 0.5094], ["O", "4c", 0.1655, 0.4512, 0.233], ["O", "4c", 0.2333, 0.7758, 0.4858], ["O", "4c", 0.2407, 0.2823, 0.9918]]}}, "notes_on_the_results": {"notes": ["Through its 8 O, each Ca shares faces with 4 Ca and 2 Co, edges with 4 Ca, and corners with 4 Ca and 2 Co. Through its 6 O, each Co shares faces with 6 Ca, and corners with 6 Ca.", "Another structure of this formula, one from the Materials Project in space group C2/c, lies 1 meV per atom below the crystal, which counts as a tie, and has nearly the same volume.", "The magnetic order is undecided, since the lowest states are too close to rank with confidence.", "The gap depends on the order: in r²SCAN+U and on the same k-points, another state, with opposed spins and no net moment, has a gap that is 0.06 eV wider.", "Occupations of the d shells' natural orbitals, out of 1 for each spin, with U = 2.3 eV on Co: Co1, majority 1.00 × 3, 0.66, 0.63 and minority 0.98, 0.55, 0.44, 0.39, 0.37; Co2, majority 1.00 × 3, 0.67, 0.64 and minority 0.98, 0.55, 0.44, 0.38, 0.36.", "The electrons with a U may settle in several states, and this is the lowest that a search found in this cell.", "The band gap is direct, at a point near k = (0, 0.67, 0). Both edges of the gap belong to the minority spin. Here k is in the reciprocal axes of the conventional cell."]}, "run_times": {"relaxation_and_ground_state": ["The learned potential PET-OMat, first guess at the structure, which DFT may not use (40 atoms): 16 s on 4 vCPUs (AMD EPYC).", "r²SCAN+U single point, 40 runs: from 17 s (40 atoms, 16 k-points, spin-polarised, light settings) to 3.1 min (80 atoms, 48 k-points, spin-polarised) on 16 vCPUs (AMD EPYC), summing to 41 min.", "r²SCAN+U search for the lowest filling of the orbitals, 3 runs (40 atoms, 9 k-points, spin-polarised, light settings): 92 s to 15 min each on 4 vCPUs (AMD EPYC), summing to 27 min.", "r²SCAN+U relaxation, 2 runs (spin-polarised, 8 steps): 87 s (40 atoms, 48 k-points) and 3.2 min (80 atoms, 24 k-points) on 16 vCPUs (AMD EPYC).", "r²SCAN+U single point with band energies, 2 runs (40 atoms, 96 k-points, spin-polarised): 1.9 min (bands at 18 k-points) and 3.1 min (bands at 69 k-points) on 16 vCPUs (AMD EPYC).", "Together these used 15 vCPU-hours."]}}